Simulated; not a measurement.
{"step": "N–H + H′₂ → N–H′ + HH′", "site": "a dangling bond on N, backed by two Si and one Al", "place": "1.2 Å into the amorphous Si₃N₄ from interface 1, the metal face, (0001), of Al₀.₂₅Ga₀.₇₅N under Si₃N₄", "stack": "Si₃N₄ on the polar faces of Al₀.₂₅Ga₀.₇₅N", "series": ["the step X–H + H′₂ → X–H′ + HH′ (X is the site's own atom), at the dangling bonds in a stack of Si₃N₄ on the polar faces of Al₀.₂₅Ga₀.₇₅N", "X–H + H′₂ → X–H′ + HH′ (X is the site's own atom), at the dangling bond that H154 leaves in a stack of Si₃N₄ on the polar faces of Al₀.₂₅Ga₀.₇₅N, and in stacks of the same bonding, by the channel's share of Al"], "model": "The clean cell has 292 atoms and is 11.5 × 11.5 Å in the plane. It repeats 12 Å of Al₀.₂₅Ga₀.₇₅N and 11 Å of amorphous Si₃N₄, with no vacuum. In the plane the Al₀.₂₅Ga₀.₇₅N has r²SCAN's lattice constant of GaN (a = 3.184 Å). About a quarter of each plane's cations are Al, at random, but its band edges are an ordered alloy's. The film is one small network of about 3.0 g/cm³, which stands in for the glass. 10% of its atoms are H, which its band edges and permittivity leave out. Interface 1 has ten Ga–N and three Al–N bonds to the film. Interface 2 has seven N–Si bonds to the film, with three threefold N atoms left unbonded to it. Both faces' bonding was chosen by counting electrons, to fill every bond and to offset the crystal's polarisation. In r²SCAN the highest filled level, which lies mostly on N in the film, is 0.5 eV over the channel's valence edge. The cell has one twofold N atom, five fourfold N atoms and one fivefold Si atom. The cell has the bonds of a model of Si₃N₄ on the polar faces of GaN. That is one of 48 networks that were annealed by switching bonds under a model of springs, with 21 H atoms on chosen sorts of site. The learned potential PET-MAD relaxed the lowest, and r²SCAN chose among eight for a low energy, a clean gap, a small field in the channel and a usual density. The cell was aged until 47 anneals and pushes with PET-MAD proposed nothing that r²SCAN put 0.01 eV lower. r²SCAN then relaxed its atoms and its period. A real interface has many local structures, and this is only one.", "method": "Plane-wave PAW DFT in our DFT code, with waves that fade out about a cutoff of 510 eV and end at 561, the one k-point (¼, ¼, ¼) and 0.01 eV of Gaussian smearing. A model of springs sketched routes for this step, with its possible partners and the sides from which they meet. PET-MAD and another learned potential followed those, and proposed 2 routes. The meta-GGA r²SCAN took a single point at each one's top, and relaxed the ends of each, with all atoms free in a fixed lattice. It ran a climbing-image nudged elastic band of five inner images on 2 of them, and the one with about the lowest top is given, with a preference for the named bonds and for low ends. The screened hybrid HSE06 then relaxed that route's ends and band again. The values in the double range-separated hybrid HISS are single points on HSE06's structures. The values in r²SCAN+rVV10 and the GGA RPBE are single points on r²SCAN's structures. The periodic images of each stage's fitted dipole are removed by this study's own model of layered dielectrics. Every functional's start, top and end were solved with a search for lower electronic states. This is one step at one site of one model, and another mechanism can be lower. The energies have no vibrations, tunnelling or temperature.", "known_errors": "Against 10 measured activation energies of H₂'s reaction with dangling bonds and of the H's loss, with zero-point terms, HSE06 was 0.35 eV off on average (16% of their size). That missed our marks, but beat predicting no change between like cases. The others' mean misses were: HISS 0.36 eV (17%), r²SCAN 0.39 eV (18%). At the Si and Ge of a channel, its barriers counted from H₂ in the gas were on average 0.33 eV too low (21%), and its energies to free an H atom 0.48 eV too high (18%). Some of the measured barriers count from H₂ dissolved in the oxide, which could move that first error by 0.1 eV (6%) either way. Those are all in Si, SiGe, SiC or SiO₂, and no other material's, passivant's or step's energy was checked. In 162 cases drawn at random, a wider search from another seed found a top over 0.1 eV lower in r²SCAN for 11, by up to 1.05 eV (65% of its barrier). In 124 cases, VASP's r²SCAN barrier on the same structures differed by 0.01 eV on average (0.9%).", "notes": ["In HSE06 and r²SCAN the program warned that an end may lie above its minimum, which would make the barrier from it too low.", "In HSE06 the path passes a well of at least 0.67 eV, so it is more than one step, and only one of its tops was climbed.", "In HSE06 the path dips at least 0.58 eV under its end on that side of the top, so the barrier from that dip is higher.", "In r²SCAN the path passes a well of at least 0.28 eV, so it is more than one step, and only one of its tops was climbed.", "In r²SCAN the path dips at least 0.15 eV under its end on that side of the top, so the barrier from that dip is higher."], "conventions": "The reaction energy is the end's less the start's. Each is this route's own local minimum, with the reactants or the products side by side, and their lowest form can lie well under it. Atoms keep their numbers in the clean stack, but for added ones and the site's own H, which follow those, and z runs across the layers. Each near atom is given in one periodic image, so a bond may cross the cell's edge. An IAO charge is an atom's charge in our DFT code's intrinsic atomic orbitals.", "bonds_in_HSE06": {"broken": ["N153–H293", "H294–H295"], "formed": ["N153–H294", "H293–H295"]}, "barrier_eV": {"HSE06": 1.25, "HISS": 1.32, "r²SCAN": 1.21, "r²SCAN+rVV10": 1.21, "RPBE": 1.25}, "reverse_barrier_eV": {"HSE06": 1.25, "HISS": 1.31, "r²SCAN": 1.21, "r²SCAN+rVV10": 1.21, "RPBE": 1.25}, "reaction_energy_eV": {"HSE06": 0.0, "HISS": 0.0, "r²SCAN": 0.0, "r²SCAN+rVV10": 0.0, "RPBE": 0.0}, "eV over the neutral passivated site alone and H₂ in the gas": {"start": {"HSE06": 1.26, "HISS": 1.28, "r²SCAN": 1.23, "r²SCAN+rVV10": 1.11, "RPBE": 1.54}, "top": {"HSE06": 2.51, "HISS": 2.6, "r²SCAN": 2.43, "r²SCAN+rVV10": 2.32, "RPBE": 2.79}, "end": {"HSE06": 1.26, "HISS": 1.29, "r²SCAN": 1.23, "r²SCAN+rVV10": 1.11, "RPBE": 1.54}}, "agreement_of_the_functionals": {"spread_of_the_barrier": "0.11 eV, or 9% of HSE06's barrier", "all_give_the_reaction_energy_one_sign": true}, "paths": {"HSE06": {"distance_along_it_angstrom": [0.0, 1.24, 2.85, 4.82, 6.69, 8.51, 9.78], "uncorrected_energy_eV": [0.0, 1.25, 0.71, -0.58, 0.09, 0.03, 0.0], "lengths_angstrom": {"N153–H293": [1.03, 1.37, 2.61, 2.19, 2.47, 2.42, 2.43], "N153–H294": [2.43, 2.31, 2.55, 2.65, 2.06, 1.03, 1.03], "H293–H295": [1.77, 0.95, 0.99, 2.46, 1.76, 0.75, 0.75], "H294–H295": [0.75, 0.98, 1.34, 1.32, 0.74, 1.76, 1.77]}}, "r²SCAN": {"distance_along_it_angstrom": [0.0, 1.29, 2.82, 4.59, 6.49, 8.23, 9.5], "uncorrected_energy_eV": [0.0, 1.21, 0.74, -0.15, 0.13, 0.05, 0.0], "lengths_angstrom": {"N153–H293": [1.03, 1.38, 2.55, 2.19, 2.57, 2.41, 2.46], "N153–H294": [2.46, 2.33, 2.55, 2.7, 2.0, 1.03, 1.03], "H293–H295": [1.8, 0.94, 0.9, 2.16, 1.67, 0.74, 0.75], "H294–H295": [0.75, 0.98, 1.31, 0.78, 0.74, 1.8, 1.8]}}}, "hydrogen's_vibrations_in_r²SCAN": {"moving_atoms_with_all_others_held": ["H293", "H294", "H295"], "harmonic_modes_per_cm": {"start": [495, 552, 743, 782, 944, 989, 1113, 3203, 4176], "top": ["1436i", 409, 1021, 1260, 1307, 1333, 1426, 1651, 2374], "end": [495, 552, 742, 785, 944, 989, 1113, 3202, 4177]}, "zero_point_energy_to_add_eV": {"barrier": {"H": -0.137, "D": -0.097}, "reverse_barrier": {"H": -0.138, "D": -0.097}, "reaction_energy": {"H": 0.0, "D": 0.0}}}, "rates": {"about": "Estimates as (kT/h) exp(−barrier/kT), with any zero-point term above, and with no entropy or tunnelling. They are for atoms that already lie as at that end, so the supply of a reactant isn't in them. A barrier under 0.15 eV has none, nor has a path with no top between its ends, or an end that is held or that lies over a dip. The isotope ratio is from the harmonic partition functions of the modes above. An error of 0.1 eV is a factor of 18 at 125 °C, and of 6 at 400 °C.", "forward at 125 °C": {"log10_per_second": {"HSE06": -1.2, "HISS": -2.1, "r²SCAN": -0.7, "r²SCAN+rVV10": -0.7, "RPBE": -1.2}, "spread_in_decades": 1.4, "rate_over_that_with_D_for_every_moving_H": 4.2}, "forward at 400 °C": {"log10_per_second": {"HSE06": 4.8, "HISS": 4.3, "r²SCAN": 5.1, "r²SCAN+rVV10": 5.1, "RPBE": 4.8}, "spread_in_decades": 0.8, "rate_over_that_with_D_for_every_moving_H": 2.8}}, "electrons_in_HSE06": {"gap of Al₀.₂₅Ga₀.₇₅N, eV": 3.72, "start": {"iao_charges": {"H293": 0.31, "H294": 0.03, "H295": 0.0, "N153": -0.92}}, "top": {"iao_charges": {"H293": 0.2, "H294": 0.2, "H295": -0.1, "N153": -1.02}, "localised orbitals over the valence edge of Al₀.₂₅Ga₀.₇₅N": [{"eV": 0.7, "spin": "both", "filling": 1.0, "largest_shares": {"N153": 0.12, "N290": 0.12, "H295": 0.11, "N272": 0.11}}]}, "end": {"iao_charges": {"H293": 0.03, "H294": 0.31, "H295": 0.0, "N153": -0.92}}}, "ends_in_HSE06": {"start": [{"atom": "H293", "bonds_angstrom": {"N153": 1.027}}, {"atom": "H294", "bonds_angstrom": {"H295": 0.753}}, {"atom": "H295", "bonds_angstrom": {"H294": 0.753}}, {"atom": "N153", "bonds_angstrom": {"H293": 1.027, "Si200": 1.844, "Si218": 1.879, "Al144": 2.065}, "bond_angles_degrees": [97.4, 100.6, 103.0, 113.4, 117.3, 119.8]}], "end": [{"atom": "H293", "bonds_angstrom": {"H295": 0.753}}, {"atom": "H294", "bonds_angstrom": {"N153": 1.027}}, {"atom": "H295", "bonds_angstrom": {"H293": 0.753}}, {"atom": "N153", "bonds_angstrom": {"H294": 1.027, "Si200": 1.844, "Si218": 1.879, "Al144": 2.065}, "bond_angles_degrees": [97.4, 100.6, 103.0, 113.4, 117.2, 119.8]}]}, "near_atoms_in_HSE06_angstrom": {"start": {"H295": [-0.04, 0.18, -0.54], "H293": [0.58, -1.29, 0.24], "H294": [-0.75, -0.04, -0.42], "H160": [-0.06, 2.05, -0.49], "N272": [1.99, 0.64, -0.39], "N240": [-2.24, -1.11, 0.08], "N153": [0.36, -2.19, -0.2], "N241": [0.52, 1.1, 1.96], "Si201": [1.41, 2.01, 0.57], "Al144": [0.26, -1.53, -2.15], "Ga137": [-0.58, 1.66, -2.14], "N132": [0.62, 0.25, -2.81], "Si218": [-1.33, -2.54, 0.56], "Si229": [-2.83, -0.27, 1.36], "Ga142": [-2.75, -0.72, -1.9], "N289": [2.89, -0.65, 2.0], "Si200": [1.81, -3.24, 0.27], "N269": [-0.89, -2.8, 2.25], "N121": [-2.39, 1.11, -2.65], "N238": [3.29, -2.56, -0.33], "N284": [2.0, -3.18, 1.98], "N131": [1.54, -2.71, -2.86], "N290": [1.34, -4.74, -0.33]}, "top, those over 0.1 Å from the start": {"H295": [0.0, 0.0, 0.0], "H293": [0.27, -0.91, -0.02], "H294": [-0.92, -0.33, 0.02], "H160": [-0.5, 1.86, -0.53], "N272": [2.07, 0.79, -0.36], "N240": [-2.05, -0.99, 0.06], "N153": [0.33, -2.25, -0.28], "N241": [0.59, 1.18, 2.01], "Si201": [1.58, 2.06, 0.72], "Ga142": [-2.75, -0.7, -2.01]}, "end, those over 0.1 Å from the start": {"H293": [-0.75, -0.04, -0.41], "H294": [0.58, -1.29, 0.24]}}, "other_routes_in_r²SCAN": ["Its top lies 0.09 eV under the given one's, and in it N241–H295 also breaks, H293–H294 also breaks, N153–H293 doesn't change as named, H294–H295 doesn't change as named and H160–Si201 also forms."], "run_times": ["r²SCAN relaxation in our DFT code (292 atoms): 58 s on 16 vCPUs (AMD EPYC).", "r²SCAN single point with a search for lower states in our DFT code, 4 runs (292 to 294 atoms): 126 to 289 s each on 16 vCPUs (AMD EPYC, Intel Xeon).", "sketches of the reaction's routes from a model of springs: 5 s on 2 vCPUs (AMD EPYC).", "searches for saddles and their ends with a learned potential, and not DFT (294 atoms): 79 s on one shared H100.", "r²SCAN single point in our DFT code, 2 runs (294 atoms): 84 s each on 16 vCPUs (Intel Xeon, Intel Xeon 6975P-C).", "r²SCAN relaxation of a reaction's end in our DFT code, 6 runs (294 atoms): 137 to 235 s each on 16 vCPUs (Intel Xeon).", "search of the reaction's routes with the learned potential PET-MAD (294 atoms): 1,219 s on 16 vCPUs (AMD EPYC).", "r²SCAN elastic band in our DFT code, 2 runs (294 atoms): 1,390 to 2,872 s each on 16 vCPUs (Intel Xeon).", "HSE06 relaxation in our DFT code (292 atoms): 342 s on 16 vCPUs (AMD EPYC).", "HSE06 single point with a search for lower states in our DFT code (292 atoms): 37 s on one H200.", "HSE06 relaxation of a reaction's end in our DFT code, 2 runs (294 atoms): 912 to 1,198 s each on 16 vCPUs (Intel Xeon).", "HSE06 elastic band in our DFT code (294 atoms): 163 s on one H100.", "HSE06 single point with a search for lower states in our DFT code, 3 runs (294 atoms): 36 s each on one H100.", "HISS single point with a search for lower states in our DFT code, 3 runs (294 atoms): 50 to 55 s each on one H100.", "HISS single point with a search for lower states in our DFT code (292 atoms): 59 s on one H200.", "RPBE single point with a search for lower states in our DFT code, 4 runs (292 to 294 atoms): 103 to 350 s each on 16 vCPUs (AMD EPYC, Intel Xeon).", "r²SCAN+rVV10 single point with a search for lower states in our DFT code, 4 runs (292 to 294 atoms): 185 to 242 s each on 16 vCPUs (Intel Xeon).", "r²SCAN displacements of hydrogen in our DFT code, 3 runs (294 atoms): 978 to 1,214 s each on 16 vCPUs (Intel Xeon)."]}